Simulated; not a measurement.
{"formula": "SmCuS2", "space_group": "P2_1/c", "property": "surface energy and band edges", "of": {"face": "(0 0 1)", "termination": "half a plane of S, with Cu at 0.35 Å beneath it as cut"}, "method": {"name": "r²SCAN on a slab, with HSE06 for the band edges that are marked so", "program": "our DFT code", "known_error": "In our tests on ten faces, ionisation energies were on average 0.4 eV off in HSE06 and 0.8 in r²SCAN, and up to 1.1 and 1.7 too low (MgO), and seven faces' affinities 0.3 and 0.4 eV off on average, and up to 0.9 and 1.2; the surface energy is untested."}, "notes": ["The cut leaves half of one plane on each side, and a face that ends in a whole plane can have very different values.", "The cut breaks 13.1 Sm–S (2.85 to 3.06 Å) and 4.4 Cu–S (2.39 Å) bonds per nm², besides 4.4 Sm–Cu (3.34 Å) and 2.2 Cu–Cu (2.54 Å) contacts, for the two new faces together.", "The band edges leave out the 4f levels of Sm, which may really lie in the gap and set the ionisation energy or the affinity.", "The slab is bare and stoichiometric. A learned potential (PET-OMat) chose its cut and starting positions, from which r²SCAN relaxed it, with its middle held. A reconstruction may have been missed.", "The remaining notes are on the crystal's structure and ground state.", "Sm is calculated as trivalent, with its 4f electrons held in the core, so their moment and levels are left out. Its PAW file is pslibrary's, regenerated with an added f projector that was set by agreement with VASP.", "Sm's empty 4f level may really lie below the conduction band, and narrow the gap.", "r²SCAN puts Cu's and Ag's filled d levels too high, so such a compound's gap is typically 0.6 to 1.1 eV too narrow, and can close."], "caution": "The crystal's structure or ground state is in some doubt; see the notes after the results.", "values": {"surface_energy_J_per_m2": 0.71, "ionisation_energy_eV": 5.29, "electron_affinity_eV": 3.88, "ionisation_energy_hse06_eV": 5.82, "electron_affinity_hse06_eV": 3.71, "gap_at_face_eV": 1.41, "tensile_surface_stress_averaged_over_directions_N_per_m": -0.5, "outer_atoms_move_out_from_slab_middle_A": {"S": -0.05}}, "structure": {"cell": {"a": 6.456, "b": 7.105, "c": 6.804, "beta": 97.62}, "sites": [["Sm", "4e", 0.1919, 0.0504, 0.3015], ["Cu", "4e", 0.4209, 0.6586, 0.4462], ["S", "4e", 0.0818, 0.726, 0.498], ["S", "4e", 0.4118, 0.1151, 0.7221]], "relaxed_in": "r²SCAN", "starting_structure": "a measured one from the Crystallography Open Database", "slab": {"atoms": 48, "thickness_A": 20.2, "surface_cell": {"a": 6.46, "b": 7.11, "gamma": 90.0}}}, "ground_state": {"method": "r²SCAN", "program": "our DFT code", "energy_above_hull_meV_per_atom": 0, "magnetic_order_without_4f_moments": "none"}, "notes_on_the_results": {"notes": ["The remaining notes are on the crystal's structure and ground state.", "Learned potentials relaxed some other structures of this formula and put them higher, and DFT didn't calculate them, so one may still be lower."]}, "run_times": {"this_property": ["The learned potential PET-OMat, first guess at the structure, which DFT may not use (16 atoms): 10 s on 4 vCPUs (AMD EPYC).", "The learned potential PET-OMat, screening and relaxations of candidate slabs, 3 runs (at most 128 atoms): from 70 s (1 face) to 8.4 min (14 faces) on 16 vCPUs, summing to 11 min.", "Our DFT code, r²SCAN relaxation in a fixed cell, 6 runs (cell with vacuum): from 22 s (32 atoms, 9 k-points, 6 steps) to 93 s (96 atoms, 6 k-points, 6 steps) on 16 vCPUs, summing to 4.6 min.", "Our DFT code, r²SCAN single point, 7 runs: from 10 s (16 atoms, 54 k-points) to 70 s (64 atoms, 6 k-points, cell with vacuum) on 4 vCPUs (AMD EPYC), summing to 3.3 min.", "Our DFT code, r²SCAN single point, 5 runs (cell with vacuum): from 16 s (32 atoms, 12 k-points) to 48 s (96 atoms, 6 k-points) on 16 vCPUs (AMD EPYC), summing to 2.0 min.", "Our DFT code, r²SCAN single point with band energies, 3 runs (cell with vacuum): from 38 s (48 atoms, 12 k-points, bands at 20 k-points) to 2.0 min (96 atoms, 6 k-points, bands at 14 k-points) on 16 vCPUs (AMD EPYC), summing to 3.4 min.", "Our DFT code, r²SCAN single point with band energies, 2 runs (16 atoms, bands at 1 k-point): 11 s (24 k-points) and 15 s (54 k-points) on 4 vCPUs (AMD EPYC).", "Our DFT code, HSE06 single point with band energies (16 atoms, 54 k-points, bands at 1 k-point): 2.7 min on 16 vCPUs (AMD EPYC).", "Our DFT code, HSE06 single point (64 atoms, 2 k-points, cell with vacuum): 34 min on 32 vCPUs (AMD EPYC).", "Our DFT code, HSE06 single point, 2 runs (32 atoms, 4 k-points, cell with vacuum): 7.0 to 13 min each on 16 vCPUs (AMD EPYC).", "Together these used 30 vCPU-hours.", "These runs were for 3 cuts of its faces together."]}}